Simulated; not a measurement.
{"formula": "La8Co4Au", "space_group": "C2/m", "property": "electric field gradients and quadrupole couplings", "method": {"name": "r²SCAN", "program": "dft", "known_error": "These runs use's own PAW data, which differ from the ground state's."}, "notes": ["The gradients are for atoms at rest. Vzz is the tensor's principal value of largest size. A coupling is the size of eQVzz/h, for the isotope's tabulated quadrupole moment Q (Stone, IAEA, INDC(NDS)-0833, 2021). A site's number counts its element's sites in the structure's order.", "Spin–orbit coupling is left out, which can move the gradients at and beside Au. In our tests it moved some heavy elements' by next to nothing, and Bi's in Bi₂Se₃ by over half.", "The remaining notes are on the crystal's structure and ground state.", "r²SCAN puts the magnetic metals Cr, Fe and Co too low in energy beside many of their compounds, so one that has been made can seem unstable, most of all where that element is among its competing phases."], "caution": "Some of these results are doubtful; see the notes after them.", "structure": {"cell": {"a": 13.302, "b": 8.258, "c": 8.787, "beta": 128}, "sites": [["La", "4i", 0.1714, 0, 0.1778], ["La", "4i", 0.2771, 0, 0.8393], ["La", "8j", 0.054, 0.2932, 0.3262], ["Co", "4g", 0, 0.3327, 0], ["Co", "4i", 0.1896, 0, 0.46], ["Au", "2c", 0, 0, 0.5]], "relaxed_in": "r²SCAN", "starting_structure": "a calculated one from the Alexandria database"}, "values": {"sites": {"La1": {"Vzz_1e21_V_per_m2": 16.8, "asymmetry": 0.29, "isotope": "139La", "quadrupole_coupling_size_MHz": 83.9, "highest_NQR_line_MHz": 17.8}, "La2": {"Vzz_1e21_V_per_m2": -8.25, "asymmetry": 0.05, "isotope": "139La", "quadrupole_coupling_size_MHz": 41.1, "highest_NQR_line_MHz": 8.8}, "La3": {"Vzz_1e21_V_per_m2": -9.93, "asymmetry": 0.6, "isotope": "139La", "quadrupole_coupling_size_MHz": 49.5, "highest_NQR_line_MHz": 10.2}, "Co1": {"Vzz_1e21_V_per_m2": 10.3, "asymmetry": 0.97, "isotope": "59Co", "quadrupole_coupling_size_MHz": 105, "highest_NQR_line_MHz": 20.2}, "Co2": {"Vzz_1e21_V_per_m2": 11.5, "asymmetry": 0.78, "isotope": "59Co", "quadrupole_coupling_size_MHz": 116, "highest_NQR_line_MHz": 23.3}, "Au": {"Vzz_1e21_V_per_m2": -47.6, "asymmetry": 0.34, "Vzz_axis": "towards a neighbouring Co", "isotope": "197Au", "quadrupole_coupling_size_MHz": 629, "highest_NQR_line_MHz": 320}}}, "ground_state": {"method": "r²SCAN", "program": "dft", "energy_above_hull_meV_per_atom": 108, "magnetic_order": "none"}, "notes_on_the_results": {"notes": ["By Löwdin's projections in the DFT code, Au's d orbitals hold 9.56 electrons, and dxy + dx²−y² − (dxz + dyz)/2 − dz² is +0.02, with z along the axis of Vzz. These counts move charge from anions to cations, so they compare only between sites with like neighbours, and to about 0.03 electron. A positive imbalance makes Vzz more positive, but uneven p orbitals, which aren't counted, often outweigh it.", "The gradient at Au is less sure than the known error says. Those of linear gold(I) were 11 to 38% too small, and those of square-planar gold(III) up to 1.9 mm/s off, most of all where the measured one is near zero.", "At La1, La2, La3, Co1 and Co2, a coarser mesh of k-points may change the gradient by up to a quarter, or by 0.04 × 10²¹ V/m² where it is small.", "Where the asymmetry is near 1, Vzz's sign and axis say little.", "The remaining notes are on the crystal's structure and ground state.", "The crystal's relaxation moved far from the starting structure."]}, "run_times": {"this_property": ["r²SCAN single point with electric field gradients (13 atoms, 8×8×8 k-mesh): 46 s on 16 vCPUs (Intel Xeon).", "r²SCAN single point with electric field gradients on a coarser k-mesh as a check (13 atoms, 252 k-points): 62 s on 4 vCPUs (Intel Xeon).", "r²SCAN single point (13 atoms, 252 k-points): 35 s on 16 vCPUs (AMD EPYC).", "Together these used 26 vCPU-minutes."]}}